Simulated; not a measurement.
{"what": "the O 1s and Al 2p XPS lines at a defect", "defect": "a vacancy of O", "passivant": "H", "place": "5.2 Å into the amorphous Al₂O₃ from interface 1, amorphous InGaZn₄O₇ under amorphous Al₂O₃", "stack": "amorphous Al₂O₃ on amorphous InGaZn₄O₇", "series": ["XPS lines: H at the O vacancy of amorphous Al₂O₃ in a stack of amorphous Al₂O₃ on amorphous InGaZn₄O₇, by its depth at interface 1, amorphous InGaZn₄O₇ under amorphous Al₂O₃"], "model": "The clean cell has 273 atoms and is 11.0 × 11.0 Å in the plane. It repeats 14 Å of amorphous InGaZn₄O₇ and 11 Å of amorphous Al₂O₃, with no vacuum. The periodic stack has 14 Å of amorphous InGaZn₄O₇ and 11 Å of amorphous Al₂O₃, with two abrupt interfaces and no hydrogen. Both glasses were melted and quenched together, with walls to keep their cations from mixing, on the learned potential NEP89, and then annealed on the learned potential PET-MAD, while a restraint kept the layers from polarising along the normal. This one was chosen from 10 that r²SCAN relaxed, by their energies, gaps, built-in fields and odd coordinations. r²SCAN aged it by keeping whichever of 490 local disturbances lowered it, and relaxed its atoms and its period at a fixed area. The disorder of so small a cell leaves a built-in field of about 0.6 V/nm in the amorphous Al₂O₃, in r²SCAN. It is one model of many possible local structures.", "method": "XPS binding energies by ΔSCF in VASP 6.6.1, with plane waves to 420 eV and PAW potentials, in the screened hybrid HSE06, the meta-GGA r²SCAN and the GGA PBEsol, each self-consistent. A binding energy is the total energy with one core electron taken from one atom, less the ground state's, with the atoms held. The valence electrons relax about the hole. The hole is spherical and has no spin, and the other core electrons are frozen, so there are no multiplets, spin–orbit splittings, satellites or widths. The structures were relaxed beforehand in our DFT code's HSE06. The runs have the one k-point (¼, ¼, ¼). The electron leaves the cell, and the hole's periodic images are removed by this study's own solution of Komsa and Pasquarello's model, with the layers' calculated optical permittivities. That leaves a lone hole at its nearest interface, with the thick layer on each side going on for ever, and with any layer of under 8.5 Å between them as it is. No layer has free carriers. The defect has the lowest form that a search found near its site, from starts that were built by rule or proposed by learned potentials. It's named as it was built, and its bonds show what it became. Only a few of the added and near atoms have a hole. Most near ones were picked for a bond to an added atom or for the largest change of their potential in our DFT code, so they aren't typical. Each charge has the spin that a search for lower electronic states found in our DFT code, and keeps it with the hole. Of the charges that stayed at the defect, those given are up to three that HSE06 has lowest as the Fermi level crosses the upper half of the gap of amorphous InGaZn₄O₇, with the one at its top, and the neutral one of a bare O vacancy. None under −4 was tried, and those over +4 only for some impurities and added protons. The defect's own images are removed by that model too, with static permittivities, and its cell is lined up with the clean stack at the far atoms. The PAW files are Al_GW, Ga_d, H, In_d, O and Zn. VASP's warning from BRMIX comes once, as a charged cell's run starts from neutral atoms' densities, and is harmless there. Where mixing didn't settle, a run went on by direct minimisation, and any error from FEXCP is that first try's.", "known_errors": "Against measurements, this study's HSE06 values (r²SCAN's at metals) were off on average by 0.32 eV (28.4%) in 55 shifts of atoms at interfaces or defects (with the right sign in 50 of the 51 of 0.3 eV or more), 0.33 eV (12.1%) in 16 shifts between layers (with the right sign in 16 of the 16 of 0.3 eV or more) and 0.42 eV (42% of a typical shift of 1 eV) in 38 lines counted from another element's or from a metal's Fermi level. Our marks are 25% with nine right signs in ten for each of the first two groups, and 0.5 eV for the third. By those, the first misses. Without GeO₂'s values, whose miss led us to change Ge's PAW file, the first group was 0.29 eV (26.6%) off, and the first misses. 49 more measured values have no calculated one. A measured peak's assignment to a bonding is itself often inferred, and some were measured on another shell, as Ga's and Ge's 3d. Of the shifts in the first two groups, O's 12 were 0.50 eV (32.1%) off. As a test of the frozen core, HSE06's shifts between gas molecules were set against all-electron ΔSCF in PySCF: O 1s was, on average over 15 shifts, 0.02 eV (1%) off; Al 2p was, on average over 2 shifts, 0.15 eV (12%) off. In r²SCAN, a cell of twice the area moved six shifts in three clean stacks by up to 0.04 eV (4% of a shift of 1 eV), and a 4 × 4 mesh of k-points by up to 0.01. A shift between two layers includes this model's interface dipole. Its error can only be judged from the band offsets, which have the functional's own error too. Over this study's defects the size checks average 0.02, 0.03 and 0.07 eV at charges 0, ±1 and ±2 (about 9, 3 and 6% of the initial-state changes), though far-reaching forms have none. At ±3 and ±4, where few have one, the correction for the defect's images averages 0.4 eV (25%). No higher charge has one, so those are the least sure. ", "notes": ["With the defect in charge +3, the passivant has left the vacancy's neighbours, and bonds only to O73; the vacancy has moved or spread from the site that is named; H274 lies 2.8 Å from the site of O250, on which it was put; 29 bonds beyond the defect's own atoms have formed or broken, so the changes include a rearrangement of the stack."], "conventions": "A shift is positive where the binding energy is higher, and counts from a layer's mean line in the clean stack: O 1s from that of the amorphous InGaZn₄O₇ and O 1s and Al 2p from that of the amorphous Al₂O₃. A mean line is that of the layer's regular inner atoms, with their mean initial state and the mean screening of up to three of them. A shift's initial-state part is that of the core's Kohn–Sham level in the ground state, and its final-state part is the rest, which comes from how the hole is screened. Where both layers have an element, each atom's shift counts from the layer in which it lies. No shift between the two layers is given, since this model's interface dipole is probably far from a real stack's. Each binding energy is calculated as a difference from the same line in a gas, and put on an absolute scale by the measured O 1s at 539.9 eV in H₂O (as given in Huang, J. Chem. Theory Comput., 20, 7990, 2024) and Al 2p at 79.33 eV in Al(C₅H₇O₂)₃ (as given in Schaaf, Lawrence Berkeley Laboratory preprint LBL-4176, 1975, on an old scale that is probably about 0.2 eV low). A shift uses no measured value. The valence edge of amorphous InGaZn₄O₇ is its bulk's, at the layer's middle in the clean stack, in each functional's own bands, and a crystal's includes spin–orbit coupling. Its distance from this cell's last filled level is our DFT code's, with r²SCAN's for PBEsol. A measurement from the Fermi level is higher by that level's height over the edge. An IAO charge is an atom's charge in our DFT code's intrinsic atomic orbitals, in HSE06, without the hole. Atoms keep their numbers in the clean stack. A depth counts from the plane that divides two layers, which an interface's own atoms can lie on either side of. Interface 1 is amorphous InGaZn₄O₇ under amorphous Al₂O₃. Interface 2 is amorphous InGaZn₄O₇ over amorphous Al₂O₃. Added atoms follow the last. A change is an atom's binding energy with the defect, less its own in the clean stack. Places in Å count from the defect's centre, with z across the layers. In the model of the images the defect is three Gaussian charges of either sign, at that centre and 4 Å above and below it, which add up to its own and are fitted to the far atoms' levels.", "mean_lines_of_the_clean_stack": [{"line": "O 1s", "layer": "amorphous InGaZn₄O₇", "inner_atoms": 42, "of_which_a_hole_counts_in_the_mean": 3, "shift_eV": "the zero", "O 1s binding energy from the valence edge of amorphous InGaZn₄O₇, eV": {"HSE06": 527.95, "r²SCAN": 528.76, "PBEsol": 529.07}, "standard_deviation_of_their_initial_state_shifts_in_PBEsol_eV": 0.35, "slope_of_the_layer's_initial_state_shifts_along_z_in_PBEsol_eV_per_nm": -0.35, "part of the line that is screening by the other layers, in the continuum model, eV": 0.03}, {"line": "Al 2p", "layer": "amorphous Al₂O₃", "inner_atoms": 26, "of_which_a_hole_counts_in_the_mean": 3, "shift_eV": "the zero", "Al 2p binding energy on a scale that puts the mean O 1s line of the amorphous Al₂O₃ at 531 eV, eV": {"HSE06": 74.61, "r²SCAN": 74.56, "PBEsol": 74.47}, "standard_deviation_of_their_initial_state_shifts_in_PBEsol_eV": 0.28, "slope_of_the_layer's_initial_state_shifts_along_z_in_PBEsol_eV_per_nm": 0.39, "part of the line that is screening by the other layers, in the continuum model, eV": -0.05}, {"line": "O 1s", "layer": "amorphous Al₂O₃", "inner_atoms": 34, "of_which_a_hole_counts_in_the_mean": 3, "shift_eV": "the zero", "standard_deviation_of_their_initial_state_shifts_in_PBEsol_eV": 0.35, "slope_of_the_layer's_initial_state_shifts_along_z_in_PBEsol_eV_per_nm": 0.39, "part of the line that is screening by the other layers, in the continuum model, eV": -0.05}], "the_same_atoms_in_the_clean_stack": [{"atom": "O73", "place": "4.1 Å into the amorphous Al₂O₃ from interface 1", "bonds_angstrom": {"Al183": 1.746, "Al162": 1.807, "Al181": 1.931}, "bond_angles_degrees": [118, 119, 120], "iao_charge": -0.89, "O 1s shift, eV": {"HSE06": 0.26, "r²SCAN": 0.25, "PBEsol": 0.24}, "parts_of_PBEsol's_shift_eV": {"initial_state": 0.2, "final_state": 0.04}}, {"atom": "Al190", "place": "4.7 Å into the amorphous Al₂O₃ from interface 2", "bonds_angstrom": {"O263": 1.758, "O196": 1.762, "O272": 1.769, "O250": 1.852, "O238": 2.258}, "iao_charge": 1.33, "Al 2p shift, eV": {"HSE06": 0.12, "r²SCAN": 0.11, "PBEsol": 0.11}, "parts_of_PBEsol's_shift_eV": {"initial_state": 0.11, "final_state": 0.0}}, {"atom": "Al174", "place": "3.9 Å into the amorphous Al₂O₃ from interface 1", "bonds_angstrom": {"O243": 1.802, "O246": 1.839, "O213": 1.849, "O211": 1.872, "O250": 1.893}, "iao_charge": 1.32, "Al 2p shift, eV": {"HSE06": -0.08, "r²SCAN": -0.08, "PBEsol": -0.07}, "parts_of_PBEsol's_shift_eV": {"initial_state": 0.01, "final_state": -0.08}}], "with_the_defect": [{"charge": "+3", "net_spin_moment_mu_B": 0, "Fermi levels at which our DFT code's HSE06 has it lowest of the charges that stayed at the defect, in eV over the valence edge of amorphous InGaZn₄O₇ where that layer comes nearest, in a gap of 2.47 eV": [0.0, 2.47], "place": "4.4 Å into the amorphous Al₂O₃ from interface 1", "new_bonds_angstrom": {"In20–O113": 2.38, "Zn34–O143": 2.14, "O70–Al164": 2.09, "O73–H274": 1.02, "O87–Al192": 1.81, "O101–Al186": 1.92, "O142–Al166": 2.01, "Al148–O246": 1.86, "Al160–O243": 1.86, "Al167–O207": 1.9, "Al178–O267": 1.95, "Al188–O213": 2.15, "Al194–O228": 1.87, "Al195–O231": 1.91}, "broken_bonds_angstrom": {"Ga9–O104": 3.28, "In20–O240": 2.65, "Zn24–O237": 2.51, "Zn24–O255": 2.55, "Zn34–O222": 2.73, "Zn38–O269": 2.89, "Zn63–O142": 3.3, "O73–Al181": 3.19, "O101–Al192": 2.6, "Al147–O207": 2.38, "Al158–O246": 2.88, "Al167–O244": 3.32, "Al177–O267": 3.13, "Al178–O231": 2.95, "Al180–O213": 2.8, "Al194–O243": 3.83}, "atoms_with_a_hole": [{"atom": "O73", "which": "bonded to the added H", "place": "4.5 Å into the amorphous Al₂O₃ from interface 1", "bonds_angstrom": {"H274": 1.016, "Al183": 1.759, "Al162": 1.819}, "bond_angles_degrees": [116, 119, 124], "iao_charge": -0.8, "O 1s shift, eV": {"HSE06": 2.67, "r²SCAN": 2.63, "PBEsol": 2.47}, "parts_of_PBEsol's_shift_eV": {"initial_state": 2.07, "final_state": 0.4}, "change_eV": {"HSE06": 2.41, "r²SCAN": 2.38, "PBEsol": 2.23}, "parts_of_PBEsol's_change_eV": {"initial_state": 1.87, "final_state": 0.36}}, {"atom": "Al190", "which": "3.2 Å from the defect's centre", "place": "4.2 Å into the amorphous Al₂O₃ from interface 2", "bonds_angstrom": {"O263": 1.707, "O196": 1.733, "O272": 1.748, "O238": 1.808}, "iao_charge": 1.36, "Al 2p shift, eV": {"HSE06": 1.19, "r²SCAN": 1.14, "PBEsol": 1.11}, "parts_of_PBEsol's_shift_eV": {"initial_state": 1.06, "final_state": 0.05}, "change_eV": {"HSE06": 1.07, "r²SCAN": 1.03, "PBEsol": 1.0}, "parts_of_PBEsol's_change_eV": {"initial_state": 0.95, "final_state": 0.05}}, {"atom": "Al174", "which": "3.4 Å from the defect's centre", "place": "3.5 Å into the amorphous Al₂O₃ from interface 1", "bonds_angstrom": {"O246": 1.758, "O213": 1.763, "O211": 1.764, "O243": 1.81}, "iao_charge": 1.38, "Al 2p shift, eV": {"HSE06": 1.28, "r²SCAN": 1.22, "PBEsol": 1.22}, "parts_of_PBEsol's_shift_eV": {"initial_state": 1.19, "final_state": 0.03}, "change_eV": {"HSE06": 1.36, "r²SCAN": 1.3, "PBEsol": 1.29}, "parts_of_PBEsol's_change_eV": {"initial_state": 1.17, "final_state": 0.12}}], "near_atoms_angstrom": {"H274": [0.0, 0.0, 0.0], "O73": [-0.96, 0.32, 0.09], "O244": [1.48, -0.44, -0.25], "Al183": [-1.38, 1.4, 1.41], "Al181": [1.75, 0.69, -1.55], "Al162": [-2.08, -0.11, -1.28], "O252": [0.58, 2.01, -1.67], "O213": [-1.28, -1.54, -1.86], "Al158": [2.1, -1.62, 0.85], "O196": [0.8, -1.78, 2.09], "O263": [-1.19, 0.35, 2.8], "O115": [0.99, -0.17, -2.97], "Al190": [-0.69, -1.28, 2.8], "Al188": [0.74, -1.87, -2.51], "O246": [0.57, -3.04, -1.12], "Al174": [-1.17, -3.01, -0.9], "O222": [-2.21, 1.36, -2.18]}, "PBEsol's initial-state changes of the near atoms' lines, with no hole, eV": {"O73 1s": 1.87, "O244 1s": 1.35, "Al183 2p": 0.88, "Al181 2p": 0.59, "Al162 2p": 0.87, "O252 1s": 1.1, "O213 1s": 0.97, "Al158 2p": 0.64, "O196 1s": 1.22, "O263 1s": 0.94, "O115 1s": 0.79, "Al190 2p": 0.95, "Al188 2p": 0.69, "O246 1s": 0.3, "Al174 2p": 1.17, "O222 1s": 0.7}}], "agreement_of_the_functionals_on_the_changes": {"margin": 0.1, "all methods": {"on_each_atom's_sign": {"agree": 3, "disagree": 0}, "on_each_pair's_order": {"agree": 3, "disagree": 0}}, "r²SCAN against HSE06": {"on_each_atom's_sign": {"agree": 3, "disagree": 0}, "on_each_pair's_order": {"agree": 3, "disagree": 0}, "mean_difference": -0.0433, "mean_absolute_difference_as_percent_of_the_mean_size": 2.7, "mean_absolute_difference_in_changes_between_atoms_as_percent_of_their_mean_size": 2.2}, "PBEsol against HSE06": {"on_each_atom's_sign": {"agree": 3, "disagree": 0}, "on_each_pair's_order": {"agree": 3, "disagree": 0}, "mean_difference": -0.107, "mean_absolute_difference_as_percent_of_the_mean_size": 6.6, "mean_absolute_difference_in_changes_between_atoms_as_percent_of_their_mean_size": 8.2}}, "median minutes for one hole on 32 CPUs, with each functional starting from the last one's orbitals": {"PBEsol": 6.8, "r²SCAN": 5.3, "HSE06": 51.5}, "run_times": ["single points of the ground state in VASP, in PBEsol, then r²SCAN, then HSE06, 2 runs (273 atoms): 5,150 to 5,761 s each on 32 vCPUs (AMD EPYC, Intel Xeon).", "single points with a core hole in VASP, in PBEsol, then r²SCAN, then HSE06, 15 runs (273 atoms): 2,029 to 10,407 s each on 32 vCPUs (AMD EPYC, Intel Xeon)."]}